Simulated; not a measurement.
{"formula": "CuMn2F9", "space_group": "P-3m1", "property": "magnetic ground state among collinear orders", "method": {"name": "r²SCAN+U (U = 1.7 eV on Mn)", "program": "dft", "known_error": "On oxides and halides with a U in our tests, it told rightly whether a magnet has a net moment or is an antiferromagnet in 158 of 184, missed measured ordered moments by 0.3 μB on average, and gave an order to 10 of 11 that really have none. Its competing phases and elements may have used one too. Put on one zero, their energies agreed within 0.13 meV per atom in nine of ten, but about one magnetic run in fifty ended in another state."}, "notes": ["The moments are spins alone, and a site's is that within a sphere whose radius is about 0.4 of its atom's shortest bond.", "A label such as F2 counts that element's sites, in the structure's order.", "The polarisation is averaged over about 0.1 eV."], "caution": "Some of these results are doubtful; see the notes after them.", "structure": {"cell": {"a": 5.357, "c": 6.574}, "sites": [["Cu", "1a", 0, 0, 0], ["Mn", "2d", "1/3", "2/3", 0.3303], ["F", "3f", 0.5, 0, 0.5], ["F", "6i", 0.1693, 0.8307, 0.1725]], "relaxed_in": "r²SCAN+U (U = 1.7 eV on Mn)", "starting_structure": "a calculated one, made by putting other elements into a structure from the Materials Project or the Crystallography Open Database and relaxing it with the learned potential PET-OMat"}, "values": {"magnetic_order": "ferrimagnetic", "kind_of_order_is_decided_in_this_method": true, "net_moment_μB_per_formula_unit": 6.0, "magnetisation_T": 0.43, "site_moments_μB": {"Cu": -0.93, "Mn": 3.08, "F2": -0.04}, "spin_polarisation_at_fermi_level_percent": 100, "whole_band_gap_of_the_insulating_spin_eV": 4.7, "list_of_orders": [{"order": "parallel spins on Mn with Cu opposed", "energy_meV_per_magnetic_atom": 0}, {"order": "spins opposed in none of the Mn–Mn pairs at 3.81 Å and all at 5.33 Å", "energy_meV_per_magnetic_atom": 47}, {"order": "spins opposed in 1/3 of the Mn–Mn pairs at 3.81 Å and 2/3 at 5.33 Å", "energy_meV_per_magnetic_atom": 49}, {"order": "spins opposed in all of the Mn–Mn pairs at 3.81 Å and none at 5.33 Å", "energy_meV_per_magnetic_atom": 97}]}, "ground_state": {"method": "r²SCAN+U", "program": "dft", "energy_above_hull_meV_per_atom": 33}, "notes_on_the_results": {"notes": ["By their coarse meshes of k-points, the list's energies can be several meV off.", "Spins are opposed in all of the Cu–Mn pairs at 3.78 Å and in none of the Mn–Mn pairs at 3.81 Å. The pairs that F bridges at over 140° are Cu–F–Mn at 3.78 Å (178°), all opposed; and Mn–F–Mn at 3.81 Å (180°), all parallel.", "This is the lowest state found from 11 collinear starts. The list's distances and energies, per Cu or Mn atom, are from rougher runs with fewer k-points, on the structure relaxed from parallel spins. With the two compared states relaxed and with the full k-points, the best other state whose large spins aren't parallel lies 15.5 meV per Cu or Mn atom higher. The gap depends on the magnetic order: on the k-points of the final runs in r²SCAN+U, an order with opposed spins at +15.5 meV per Cu or Mn atom has a gap of about 0.3 eV, where the given order has none. The list leaves out further states, from +99 up.", "The electrons with a U may settle in several states, and this is the lowest that a search found in this cell.", "It is a half-metal, with its gap in the minority spin.", "The crystal comes out as a metal with its U, which suits insulators: a U favours moments, and an order of charges or orbitals that would open a gap can be missed."]}}